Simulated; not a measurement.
{"material": "TiS on 6H-SiC(000-1)", "family": "contacts to silicon carbide", "design": {"semiconductor": "6H-SiC", "face": "(000-1)", "contact": "TiS"}, "name": "TiS on 6H-SiC(000-1)", "semiconductor": "6H-SiC", "semiconductor_face": "(000-1)", "contact": "TiS", "contact_structure": "relaxed from COD 9008918", "contact_space_group": "P6_3/mmc", "spin": "none, so any magnetic order is left out", "terminating_element": null, "segregated_element": null, "method": "Periodic cells of alternating semiconductor and contact, each with two interfaces and its own orientation of the contact, which takes the strain. The learned potential PET-MAD chose each cell's endings and arrangement. Our DFT code then relaxed all but the semiconductor's middle in r²SCAN (PAW, 480 eV). A barrier joins r²SCAN's Fermi level to the bulk's HSE06 band edges through the electrostatic potential in that middle, with spin–orbit coupling in the valence edge. It is the named face's, and the interface energy is the mean of that face's and the opposite one's. The interface energy is against the bulk semiconductor and the strained contact, whose strain energy is the learned potential's, at the chemical potentials given, and against the pure element for any added atoms. A relaxation has settled once its forces are under 0.12 eV/Å and the next step promises under 0.03 eV, or once they are under 0.35 eV/Å and two steps have gained under 0.03 eV.", "check_against_measurements": {"summary": "This method failed its comparison with measurements on such contacts. Against 8 published barriers of cleanly laid or reacted contacts on bare 6H-SiC, it was 0.39 eV off (root mean square), and 0.18 eV too high on average. Seven more, on oxygen-covered 3C-SiC, were 0.71 eV too low. Over all 15, the difference between two contacts was 0.51 eV off, which is worse than the 0.41 eV of predicting none, and had the right sign in only 12 of 23 pairs that differ by 0.2 eV or more. Most compounds, and interface energies, are unchecked. The calculated gaps are 0.11 to 0.14 eV under the measured ones in Hara's thesis (Kyoto University). So these values are this method's, and aren't known to be a real contact's.", "properties": {}}, "notes": ["with one cell, the barrier is that of the arrangement found, and another search could give a different one", "on this polar face the barrier is rough, as the potential's slope in the semiconductor's middle is followed in a straight line to the face", "every interface is clean and at 0 K; the search lets the outer 3 to 4 Å of each crystal mix, which for a reactive metal can take up most or all of the contact, as that may be only 11 Å thick", "the search is short and can miss the lowest arrangement, and the barriers have no image lowering or band bending", "the k-mesh is shifted to leave out the zone's centre, so states at a band's very edge aren't sampled; a negative barrier means that the Fermi level lies in the band, and its size is rough", "VASP supplied the band edges' small steps from the k-mesh to the true extrema, and the spin–orbit shift", "the search could add or remove outer atoms, so the element that meets the contact needn't be the one that usually ends this face"], "electron_barrier_eV": 0.59, "hole_barrier_eV": 2.32, "hse06_band_gap_eV": 2.91, "interface_energy_J_per_m2": 1.28, "values_are": "means over the cells", "cells_without_a_result": 0, "barrier_standard_error_eV": 0.27, "barrier_standard_error_is": "from the 0.27 eV by which such a contact's cells usually scatter", "chemical_potentials_against_the_elements_eV": {"Si": -0.36, "C": -0.36, "Ti": -1.59, "S": -1.59}, "cells": [{"contact_face": "(0001)", "contact_strains_percent": [-5.8, -5.8], "area_angstrom2": 24.6, "formula": "C27S15Si27Ti15", "electron_barrier_eV": 0.59, "hole_barrier_eV": 2.32, "interface_energy_J_per_m2": 1.28, "rough_electron_barrier_at_the_opposite_face_eV": -0.34, "k_mesh": [6, 6, 1], "largest_force_eV_per_angstrom": 0.105, "relaxation_settled": true, "thickest_mixed_layer_angstrom": 0.0, "contact_atoms": 30, "contact_atoms_over_3.6_angstrom_from_the_semiconductors": 21, "structure_from_the_learned_potential": {"lattice_angstrom": [[4.615, 2.664, 0.0], [-4.615, 2.664, 0.0], [1.541, -0.902, 39.3]], "species": ["Ti", "Ti", "Ti", "S", "S", "S", "Si", "Si", "Si", "C", "C", "C", "Si", "Si", "Si", "C", "C", "C", "Si", "Si", "Si", "C", "C", "C", "Si", "Si", "Si", "C", "C", "C", "Si", "Si", "Si", "C", "C", "C", "Si", "Si", "Si", "C", "C", "C", "Si", "Si", "Si", "C", "C", "C", "Si", "Si", "Si", "C", "C", "C", "Si", "Si", "Si", "C", "C", "C", "Ti", "Ti", "Ti", "S", "S", "S", "Ti", "Ti", "Ti", "S", "S", "S", "Ti", "Ti", "Ti", "S", "S", "S", "Ti", "Ti", "Ti", "S", "S", "S"], "cartesian_positions_angstrom": [[0.001, 0.008, -14.082], [1.539, 2.673, -14.082], [-1.537, 2.673, -14.082], [0.002, 1.783, -12.527], [3.079, 1.783, -12.527], [-3.074, 1.783, -12.527], [-1.539, 4.443, -10.349], [-0.0, 1.778, -10.348], [-3.077, 1.778, -10.348], [-1.538, 0.89, -9.785], [0.0, 3.554, -9.785], [-3.076, 3.554, -9.786], [3.077, 3.554, -7.856], [-0.0, 3.554, -7.856], [-3.076, 3.554, -7.856], [-4.614, 2.665, -7.262], [1.539, 2.665, -7.263], [-1.538, 2.665, -7.262], [-1.538, 2.665, -5.341], [0.0, 0.0, -5.341], [1.539, 2.665, -5.342], [1.538, 0.888, -4.732], [-1.538, 0.888, -4.732], [0.0, 3.552, -4.732], [1.538, 0.888, -2.831], [-1.538, 0.888, -2.831], [0.0, 3.553, -2.831], [0.0, 1.776, -2.204], [1.538, 4.441, -2.204], [-1.538, 4.441, -2.204], [0.0, 1.776, -0.317], [1.538, 4.441, -0.317], [-1.538, 4.441, -0.317], [-1.538, 2.664, 0.307], [0.0, 0.0, 0.307], [1.538, 2.664, 0.307], [-1.538, 2.664, 2.2], [0.0, 0.0, 2.2], [1.538, 2.664, 2.2], [0.0, 1.776, 2.831], [1.538, 4.441, 2.831], [-1.538, 4.441, 2.831], [-0.0, 1.774, 4.712], [1.538, 4.439, 4.712], [-1.538, 4.439, 4.712], [1.538, 0.887, 5.35], [-1.539, 0.886, 5.349], [0.0, 3.55, 5.349], [-0.001, 3.551, 7.22], [1.538, 0.886, 7.22], [-1.539, 0.886, 7.22], [1.538, 2.662, 7.856], [-1.539, 2.662, 7.857], [-4.616, 2.662, 7.857], [-1.536, 2.661, 9.733], [1.541, 2.661, 9.733], [-4.612, 2.661, 9.733], [-3.074, 3.549, 10.4], [0.002, 3.548, 10.4], [-1.536, 0.884, 10.4], [-1.537, 4.437, 11.974], [-3.075, 1.773, 11.974], [0.002, 1.773, 11.974], [0.002, 3.549, 13.604], [-1.537, 0.885, 13.604], [-3.075, 3.549, 13.604], [-3.075, 1.773, 15.282], [-1.537, 4.437, 15.282], [0.002, 1.773, 15.282], [1.541, 2.661, 16.93], [-1.536, 2.661, 16.93], [-4.613, 2.661, 16.93], [-3.074, 1.772, 18.588], [-1.535, 4.437, 18.588], [0.003, 1.772, 18.588], [0.003, 3.548, 20.238], [-3.073, 3.548, 20.238], [-1.535, 0.884, 20.238], [-3.073, 1.772, 21.901], [-1.535, 4.436, 21.901], [0.003, 1.772, 21.901], [1.542, 2.66, 23.527], [-1.534, 2.66, 23.527], [-4.611, 2.66, 23.527]]}, "structure_relaxed_in_r2scan": {"lattice_angstrom": [[4.615, 2.664, 0.0], [-4.615, 2.664, 0.0], [1.54, -0.901, 39.313]], "species": ["Ti", "Ti", "Ti", "S", "S", "S", "Si", "Si", "Si", "C", "C", "C", "Si", "Si", "Si", "C", "C", "C", "Si", "Si", "Si", "C", "C", "C", "Si", "Si", "Si", "C", "C", "C", "Si", "Si", "Si", "C", "C", "C", "Si", "Si", "Si", "C", "C", "C", "Si", "Si", "Si", "C", "C", "C", "Si", "Si", "Si", "C", "C", "C", "Si", "Si", "Si", "C", "C", "C", "Ti", "Ti", "Ti", "S", "S", "S", "Ti", "Ti", "Ti", "S", "S", "S", "Ti", "Ti", "Ti", "S", "S", "S", "Ti", "Ti", "Ti", "S", "S", "S"], "cartesian_positions_angstrom": [[0.001, 0.015, -14.091], [1.539, 2.68, -14.091], [-1.538, 2.68, -14.091], [0.001, 1.79, -12.528], [3.077, 1.79, -12.528], [-3.076, 1.79, -12.528], [-1.538, 4.44, -10.369], [0.0, 1.776, -10.369], [-3.076, 1.776, -10.369], [-1.538, 0.887, -9.771], [0.001, 3.552, -9.771], [-3.076, 3.552, -9.771], [3.077, 3.547, -7.865], [0.0, 3.547, -7.865], [-3.076, 3.547, -7.865], [-4.615, 2.657, -7.25], [1.539, 2.658, -7.25], [-1.538, 2.658, -7.25], [-1.538, 2.661, -5.349], [0.0, -0.003, -5.349], [1.538, 2.662, -5.349], [1.538, 0.887, -4.724], [-1.538, 0.886, -4.724], [-0.0, 3.551, -4.724], [1.538, 0.888, -2.831], [-1.538, 0.888, -2.831], [0.0, 3.553, -2.831], [0.0, 1.776, -2.204], [1.538, 4.441, -2.204], [-1.538, 4.441, -2.204], [0.0, 1.776, -0.317], [1.538, 4.441, -0.317], [-1.538, 4.441, -0.317], [-1.538, 2.664, 0.307], [0.0, 0.0, 0.307], [1.538, 2.664, 0.307], [-1.538, 2.664, 2.2], [0.0, 0.0, 2.2], [1.538, 2.664, 2.2], [0.0, 1.776, 2.831], [1.538, 4.441, 2.831], [-1.538, 4.441, 2.831], [0.0, 1.775, 4.724], [1.539, 4.44, 4.724], [-1.538, 4.44, 4.724], [1.539, 0.887, 5.347], [-1.538, 0.887, 5.348], [0.0, 3.551, 5.347], [0.0, 3.551, 7.243], [1.539, 0.887, 7.243], [-1.538, 0.887, 7.244], [1.539, 2.663, 7.857], [-1.538, 2.663, 7.857], [-4.615, 2.663, 7.857], [-1.538, 2.662, 9.758], [1.539, 2.662, 9.758], [-4.614, 2.662, 9.758], [-3.076, 3.55, 10.38], [0.001, 3.55, 10.38], [-1.538, 0.885, 10.38], [-1.537, 4.438, 11.952], [-3.075, 1.774, 11.952], [0.001, 1.774, 11.952], [0.001, 3.549, 13.59], [-1.537, 0.885, 13.59], [-3.075, 3.549, 13.59], [-3.075, 1.774, 15.252], [-1.537, 4.439, 15.252], [0.002, 1.774, 15.252], [1.54, 2.662, 16.915], [-1.537, 2.662, 16.915], [-4.613, 2.662, 16.915], [-3.075, 1.773, 18.579], [-1.536, 4.437, 18.579], [0.002, 1.773, 18.579], [0.002, 3.55, 20.234], [-3.075, 3.55, 20.234], [-1.536, 0.885, 20.234], [-3.075, 1.771, 21.906], [-1.536, 4.436, 21.906], [0.002, 1.771, 21.906], [1.54, 2.666, 23.532], [-1.536, 2.666, 23.532], [-4.613, 2.666, 23.532]]}}], "run_times": ["structure search with the learned potential PET-MAD, 2 runs (84 to 178 atoms): 427 to 887 s each on 16 vCPUs (AMD EPYC).", "r²SCAN relaxation in our DFT code (84 atoms): 62 s on 16 vCPUs (AMD EPYC).", "r²SCAN single point in our DFT code (84 atoms): 128 s on 16 vCPUs (AMD EPYC)."]}